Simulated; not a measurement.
{"formula": "TiNb2O7", "space_group": "Cm", "property": "point defect", "of": {"defect": "O vacancy", "site": ["O", "2a", 0.5424, 0, 0.5525]}, "method": {"name": "r²SCAN supercell at one k-point, searched from several starting structures in PBEsol, corrected for its size, and set against HSE06's band edges", "program": "VASP 6.6.1, with our DFT code for the band edges and the permittivity, and pydefect 0.10.1 for the correction", "known_error": "Seven anion vacancies' levels were 0.6 eV from measured ones on average; formation energies were 0.5 eV off for Schottky and Frenkel pairs, nearly all in halides, and a like calculation of neutral oxygen vacancies was 0.8 eV off."}, "notes": ["In such a compound of Nb and Ti, HSE06's gap may be too wide as well as too narrow, and the levels' depths err with it. The edges' error also passes into the formation energies of charged states, and of those with a shallow or localised carrier.", "The remaining notes are on the crystal's structure and ground state.", "The gap in r²SCAN is typically 20 to 30% too narrow, by our tests."], "caution": "Some of these results are doubtful; see the notes after them.", "values": {"host_band_gap_eV": 3.54, "stable_charges": [2, 1, 0], "further_charges_may_be_stable": true, "transition_levels": [{"charges": "+2/+1", "above_valence_band_eV": 3.49, "below_conduction_band_eV": 0.04, "kind": "electron localised at the defect"}, {"charges": "+1/0", "above_valence_band_eV": null, "below_conduction_band_eV": null}], "formation_energy_with_fermi_level_at_valence_band_top_eV": {"+2": -5.49, "+1": -1.99, "0": null}, "formation_energy_with_fermi_level_in_mid_gap_eV": -1.95, "growth_for_these_energies": {"favours_the_defect": "most", "chemical_potentials_from_elements_at_0_K_eV": {"O": -3.08}, "in_equilibrium_with": ["the phases into which the crystal would decompose, in its place", "solid Nb₂O₅ from the Materials Project", "solid TiO₂ from the Materials Project", "solid Ti₁₅NbO₃₂ from the Materials Project"]}, "opposite_growth": {"chemical_potentials_from_elements_at_0_K_eV": {"O": -1.1}, "in_equilibrium_with": ["the phases into which the crystal would decompose, in its place", "O₂ gas at 1000 K and 1 bar"], "adds_to_formation_energy_eV": 1.98}, "unpaired_electrons": {"+2": 0, "+1": 1}}, "structure": {"cell": {"a": 20.558, "b": 3.809, "c": 11.908, "beta": 120.61}, "sites": [["Ti", "2a", 0, 0, 0], ["Ti", "2a", 0.2161, 0, 0.728], ["Ti", "2a", 0.5937, 0, 0.725], ["Nb", "2a", 0.1106, 0, 0.3647], ["Nb", "2a", 0.1772, 0, 0.9891], ["Nb", "2a", 0.2931, 0, 0.3643], ["Nb", "2a", 0.3684, 0, 0.9897], ["Nb", "2a", 0.4126, 0, 0.7351], ["Nb", "2a", 0.4772, 0, 0.3646], ["O", "2a", 0.0013, 0, 0.3614], ["O", "2a", 0.0431, 0, 0.1683], ["O", "2a", 0.0839, 0, 0.9817], ["O", "2a", 0.1198, 0, 0.7646], ["O", "2a", 0.1669, 0, 0.5494], ["O", "2a", 0.193, 0, 0.3443], ["O", "2a", 0.2432, 0, 0.163], ["O", "2a", 0.2675, 0, 0.9433], ["O", "2a", 0.3165, 0, 0.7797], ["O", "2a", 0.3437, 0, 0.5578], ["O", "2a", 0.3922, 0, 0.3744], ["O", "2a", 0.4184, 0, 0.17], ["O", "2a", 0.4667, 0, 0.9569], ["O", "2a", 0.5035, 0, 0.7405], ["O", "2a", 0.5424, 0, 0.5525], ["O", "2a", 0.5832, 0, 0.3574], ["O", "2a", 0.6654, 0, 0.9398], ["O", "2a", 0.6946, 0, 0.7358], ["O", "2a", 0.7924, 0, 0.356], ["O", "2a", 0.8907, 0, 0.9834], ["O", "2a", 0.9214, 0, 0.7829]], "relaxed_in": "r²SCAN", "starting_structure": "a calculated one from the Materials Project"}, "ground_state": {"method": "r²SCAN", "program": "our DFT code", "energy_above_hull_meV_per_atom": 9, "magnetic_order": "none"}, "notes_on_the_results": {"notes": ["By its imaginary polar vibration the perfect crystal would distort at 0 K, and these numbers are for the undistorted form.", "Charges from +2 to 0 were calculated, in a supercell of 90 atoms whose images lie 11.4 Å apart. There, at one mean-value k-point, away from Γ, VASP relaxed eight defect structures with PBEsol, and then, with r²SCAN, the best at each charge that the defect held. A relaxation stops, often at its first step in the second functional, once it is predicted to gain under 4 meV more in the first or 8 meV in the second, and that gain is counted. One that runs out of steps may have up to 50 meV left. The size correction (after Kumagai and Oba) uses a static permittivity taken as 39 to over 200 by axis. In our DFT code's perturbation theory with r²SCAN a polar vibration is imaginary, at 133i cm⁻¹, so the crystal has no static permittivity of its own, and that vibration is taken as real and very soft. Of three sites it is on the one that is lowest at a charge of +2, by 0.92 and 1.71 eV in PBEsol. Its other charges were started only there, and on another site its levels may differ. Of the 21 sites that O has, only three were calculated.", "Aligned by the mean electrostatic potential, HSE06's valence-band top lies 0.67 eV below r²SCAN's, and its conduction-band bottom 0.37 eV above r²SCAN's, whose gap is 2.49 eV with the supercell's settings. Unless it is said below, a deep level stays put while those edges move, so its depth changes by that edge's shift.", "At the level (+2/+1) the electron is localised on a single Ti (one with 5 O neighbours). Its energy is taken from the orbital that it fills, in the distorted cell with that orbital empty, since r²SCAN would spread it out, and moves with the conduction-band bottom from r²SCAN to HSE06. The level (+1/0) isn't given: a further electron may well be held like the one before it, but this method can't show how deeply. It isn't known whether the defect can turn negative.", "At a charge of +2, its nearest Ti (at first 1.77 Å away) moves about 0.3 Å outwards, and its nearest Nb (at first 1.94 Å away) moves about 0.35 Å outwards. At a charge of +1 the defect has the localised electron. 78% of its orbital is on one Ti. The Ti's 5 bonds to O, of 1.87 to 1.92 Å, lengthen by between 0.03 and 0.09 Å.", "These energies put the crystal 9 meV per atom above its competing phases of other formulas, which is within the functional's error, so it is taken as level with them, which narrows the chemical potentials' range or fixes them.", "These further numbers aren't settled. The distortion that traps the electron costs 0.79 eV, so that its light would peak at 2.71 eV.", "Whether the perfect crystal traps an electron as deeply isn't known.", "These numbers aren't settled, and are only for information. With the Fermi level at the valence-band top, the formation energy came out at 1.54 eV or less at a charge of 0. A bound isn't a run's energy, but that of the next charge with a weakly bound carrier added.", "O₂ is taken as no richer than at 1000 K and 1 bar, and all else is at 0 K. With the Fermi level less than 2.74 eV above the valence-band top its energy is below zero, so it would form until it had pushed the Fermi level back.", "Another form of this crystal is 4 meV per atom lower, so this one may be unstable to a distortion that this supercell can't hold."]}, "run_times": {"this_property": ["Our DFT code, r²SCAN single point (30 atoms, 24 k-points): 22 s on 4 vCPUs (AMD EPYC).", "Our DFT code, HSE06 single point with band energies (30 atoms, 24 k-points, bands at 4 k-points): 5.1 min on 16 vCPUs (AMD EPYC).", "Our DFT code, r²SCAN single point with band energies (30 atoms, 48 k-points, bands at 4 k-points): 14 s on 16 vCPUs (AMD EPYC).", "Our DFT code, r²SCAN DFPT Γ-point phonons, permittivity and Born charges with their ground state (30 atoms, 40 k-points, further k-points of its own for the field's response): 2.7 min on 16 vCPUs (AMD EPYC).", "pydefect, finite-size charge corrections, 10 runs: 2 to 6 s each on 4 vCPUs, summing to 32 s.", "Its runs, timed or not, include those on the perfect crystal, and any on an element, but not those behind its hull of competing phases."]}}